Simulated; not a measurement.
{"formula": "Ti3Ru2Ir", "space_group": "P4/mmm", "property": "relaxed structure and formation energy", "method": {"name": "r²SCAN", "program": "dft", "known_error": "On alloys and other crystals with few anions or none in our tests, it missed measured formation enthalpies by 0.05 eV per atom and volumes by 1.5% on average. Its competing phases and elements may have used any of our builds. Put on one zero, their energies agreed within 0.13 meV per atom in nine of ten, but about one magnetic run in fifty ended in another state."}, "notes": ["A learned potential took the relaxation's first steps, and DFT finished it. No distortion of lower symmetry was looked for, except any that an order of spins or orbitals brings, so the crystal may be unstable against one.", "The values with spin–orbit coupling rest on a further run, with no atom moved. All the others leave it out.", "The hull is built from a list of measured and predicted phases of these elements, in the same method. Most of those were relaxed by a learned potential and then loosely by DFT, which in a few left the potential's cell as it was.", "In our tests the cohesive energies of 22 transition metals missed by 0.4 eV per atom on average, and a compound carries its elements' errors in proportion.", "The states at the Fermi level are averaged over about 0.1 eV.", "A label such as Ti1 counts that element's sites, in the structure's order.", "The formation energy is relative to ω-Ti (lower in r²SCAN than its usual form), hcp Ru and fcc Ir.", "Our list of phases has no other structure of this formula, so none was compared."], "values": {"formation_energy_eV_per_atom": -0.859, "energy_above_hull_meV_per_atom": 25, "cohesive_energy_eV_per_atom": 6.49, "band_gap_eV": 0.0, "states_at_fermi_level_per_eV_per_atom": 0.52, "unenhanced_sommerfeld_coefficient_mJ_per_K2_per_mol_of_atoms": 1.23, "density_g_per_cm3": 10.23, "volume_Å3_per_atom": 14.55, "magnetic_order": "none", "formation_energy_with_spin_orbit_eV_per_atom": -0.857, "band_gap_with_spin_orbit_eV": 0.0, "states_at_fermi_level_with_spin_orbit_per_eV_per_atom": 0.51, "dimensions_of_bonding": 3, "is_polar": false, "nearest_neighbours_Å": {"Ti–Ru": 2.64, "Ti–Ir": 2.69}, "neighbours": {"Ti1": "8 Ru at 2.67 Å and 6 Ti (2 at 3.02 and 4 at 3.09 Å)", "Ti2": "4 Ru at 2.64 Å, 4 Ir at 2.69 Å and 6 Ti (1 at 3.02, 4 at 3.09 and 1 at 3.13 Å)", "Ru": "8 Ti (4 at 2.64 and 4 at 2.67 Å), 1 Ir at 3.05 Å and 5 Ru (1 at 3.06 and 4 at 3.09 Å)", "Ir": "8 Ti at 2.69 Å, 2 Ru at 3.05 Å and 4 Ir at 3.09 Å"}, "lowest_mixture_of_other_formulas": [{"formula": "Ti6Ru5Ir", "space_group": "Immm", "share_of_atoms": 0.8, "formation_energy_eV_per_atom": -0.865, "structure_is_from": "Alexandria"}, {"formula": "TiIr", "space_group": "Cmmm", "share_of_atoms": 0.2, "formation_energy_eV_per_atom": -0.957, "structure_is_from": "OQMD"}], "energy_above_that_mixture_meV_per_atom": 25}, "structure": {"cell": {"a": 3.086, "c": 9.164}, "sites": [["Ti", "1a", 0, 0, 0], ["Ti", "2g", 0, 0, 0.3293], ["Ru", "2h", 0.5, 0.5, 0.167], ["Ir", "1d", 0.5, 0.5, 0.5]], "relaxed_in": "r²SCAN", "before_relaxation": {"source": "a calculated one from the Alexandria database", "space_group": "P4/mmm", "cell": {"a": 3.104, "c": 9.208}, "sites": [["Ti", "1a", 0, 0, 0], ["Ti", "2g", 0, 0, 0.3309], ["Ru", "2h", 0.5, 0.5, 0.1669], ["Ir", "1d", 0.5, 0.5, 0.5]]}}, "notes_on_the_results": {"notes": ["No lower state came from starting with parallel or opposed spins. The first, coarse run had moments, which died in the relaxation."]}, "run_times": {"relaxation_and_ground_state": ["The learned potential PET-MAD, first guess at the structure, which DFT may not use (6 atoms): 11 s on 4 vCPUs (Intel Xeon).", "r²SCAN single point, 12 runs: from 5 s (6 atoms, 384 k-points, light settings) to 27 s (12 atoms, 200 k-points, spin-polarised, light settings) on 4 vCPUs, summing to 2.7 min.", "r²SCAN relaxation, 3 runs (6 atoms): from 9 s (968 k-points, 4 steps) to 14 s (432 k-points, spin-polarised, 5 steps) on 16 vCPUs, summing to 33 s.", "r²SCAN single point with band energies (6 atoms, 486 k-points, bands at 234 k-points): 13 s on 4 vCPUs (AMD EPYC).", "r²SCAN single point with density of states (6 atoms, 200 k-points, 1,600-point k-mesh for the density of states): 13 s on 4 vCPUs (AMD EPYC).", "r²SCAN+SOC single point with density of states (6 atoms, 200 k-points, 1,600-point k-mesh for the density of states): 11 s on 16 vCPUs (AMD EPYC).", "Together these used 25 vCPU-minutes."]}}